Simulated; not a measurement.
{"formula": "LaPd4In8", "space_group": "I4/mmm", "property": "orbital make-up of the electronic states", "method": {"name": "r²SCAN, with Löwdin's projections of the states", "program": "our DFT code", "known_error": "In our tests on 61 crystals, our DFT code and VASP agreed within 0.05 eV on a centre and 1 point on a share nine times in ten, but another choice of orbitals often changes a share by 10 to 60% of itself, and typically moves a centre by 0.1 eV, or by 0.3 for an early metal's d and 0.7 for a metal's p."}, "notes": ["Our DFT code projects the states on free atoms' orbitals, made orthogonal by Löwdin's method, and our own script averages over energy, so counts and shares are approximate.", "A shell's centre is the mean energy of the middle 80% of its filled states, over all its element's atoms, and its marks are the means around their 10% and 90% points. Its count includes its share of the bonds, so a formally empty shell has one too.", "Energies are from the Fermi level, and states are counted down to −12 eV, or −17 for La 5d, In 5s and In 5p. A shell may have gaps between its marks, so its centre is a mean and needn't be a level. Weight in a distant band can pull a mark far out, and the centre too.", "Densities of states are of both spins, and are converged to about 5%, except beside narrow peaks and in dips. Those at the Fermi level are averaged over about 0.1 eV, so beside a steep edge they take in its tail.", "The rest of the states lies in shells that aren't named, such as most elements' outer s, or in no orbital, as between the atoms. Most metals' empty p shells aren't projected on, so their neighbours' counts and shares take in part of that weight.", "The d shell of La is wide enough to take in part of the neighbours' states, so its weight in the filled states and at the Fermi level can be too high.", "The f shell of La is empty in the free atom, so its count is mixed in from other states, and its weight in the filled states and at the Fermi level depends much on the projection.", "These states are calculated without spin–orbit coupling, which would split In 5p."], "values": {"filled_shells": {"La 5d": {"electrons_per_atom": 2.3, "centre_eV": -2.27, "lower_mark_eV": -6.4, "upper_mark_eV": -0.3}, "La 4f": {"electrons_per_atom": 0.1, "centre_eV": -1.76, "lower_mark_eV": -4.6, "upper_mark_eV": -0.2}, "Pd 4d": {"electrons_per_atom": 9.3, "centre_eV": -3.22, "lower_mark_eV": -4.7, "upper_mark_eV": -1.8}, "In 5s": {"electrons_per_atom": 1.0, "centre_eV": -6.04, "lower_mark_eV": -9.1, "upper_mark_eV": -1.7}, "In 5p": {"electrons_per_atom": 2.0, "centre_eV": -3.57, "lower_mark_eV": -7.7, "upper_mark_eV": -0.7}}, "states_at_the_fermi_level_per_eV_per_atom": 0.32, "mean_states_per_eV_per_atom_in_ranges_from_the_fermi_level": {"−1.5 to 0 eV": 0.44, "−0.3 to 0 eV": 0.32, "0 to 0.3 eV": 0.35, "0 to 1.5 eV": 0.39}, "shares_at_the_fermi_level_percent": {"In 5p": 41, "Pd 4d": 22, "La 5d": 16, "In 5s": 13, "La 4f": 2, "the rest": 5}, "states_at_the_fermi_level_per_eV_per_atom_of_its_element": {"La 5d": 0.68, "La 4f": 0.09, "Pd 4d": 0.23, "In 5s": 0.069, "In 5p": 0.21}}, "structure": {"cell": {"a": 9.616, "c": 5.821}, "sites": [["La", "2a", 0, 0, 0], ["Pd", "8f", 0.25, 0.25, 0.25], ["In", "8i", 0.3405, 0, 0], ["In", "8j", 0.2781, 0.5, 0]], "relaxed_in": "r²SCAN", "starting_structure": "a calculated one from the Alexandria database"}, "ground_state": {"method": "r²SCAN", "program": "our DFT code", "energy_above_hull_meV_per_atom": 64, "magnetic_order": "none"}, "notes_on_the_results": {"notes": ["Within 1.5 eV of the Fermi level the density of states, per eV and atom and averaged over about 0.1 eV, is highest (0.70) at the upper end of that range. Within 1.5 eV of the Fermi level it is lowest (0.32) at −0.10 eV."]}, "run_times": {"this_property": ["Our DFT code, r²SCAN single point with density of states (13 atoms, 7×7×7 k-mesh, 13×13×13 k-mesh for the density of states): 71 s on 16 vCPUs (Intel Xeon)."]}}